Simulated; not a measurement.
{"title": "H₂O breaking the Ge–Ge back bond of (*Ge)₂(*GeH)Ge(SH), on Ge(100)-(2×1), with one SH and one H on each dimer, and every SH on the same side of the row, at site 2", "sort": "cleavage of a back bond", "process": "chemical etching, by neutral molecules or atoms in a vacuum, with no ions, light or solvent", "equation": "(*Ge)₂(*GeH)Ge(SH) + H₂O(g) → (*Ge)(*GeH)Ge(OH)(SH) + *GeH", "notation": "A star marks an atom that is bound to the rest of the solid, a dot a dangling bond, and (g) one molecule or atom in the gas.", "surface": "Ge(100)-(2×1), with one SH and one H on each dimer, and every SH on the same side of the row.", "molecules": ["H₂O, water"], "series": [{"series": "A molecule breaks one of a surface atom's bonds (the proton's relay: none; the surface: Ge(100)-(2×1), with one SH and one H on each dimer, and every SH on the same side of the row; the site: 2; the bond: to *Ge (a back bond); the atom's end groups: (SH); the atom's bonds to the solid: 3)", "what_changes": "the etchant", "here": "H₂O"}, {"series": "A molecule breaks one of a surface atom's bonds (the etchant: H₂O; the surface: Ge(100)-(2×1), with one SH and one H on each dimer, and every SH on the same side of the row; the site: 2; the bond: to *Ge (a back bond); the atom's end groups: (SH); the atom's bonds to the solid: 3)", "what_changes": "the proton's relay", "here": "none"}, {"series": "A molecule breaks one of a surface atom's bonds (the etchant: H₂O; the proton's relay: none; the surface: Ge(100)-(2×1), with one SH and one H on each dimer, and every SH on the same side of the row; the site: 2; the atom's end groups: (SH); the atom's bonds to the solid: 3; the kind of bond: one to the solid)", "what_changes": "the bond", "here": "to *Ge (a back bond)"}, {"series": "A molecule breaks one of a surface atom's bonds (the etchant: H₂O; the proton's relay: none; the atom's end groups: (SH); the atom's bonds to the solid: 3; the kind of bond: one to the solid)", "what_changes": "the surface and its site, and where an atom has unlike bonds the one that breaks", "here": "Ge(100)-(2×1), with one SH and one H on each dimer, and every SH on the same side of the row; site 2; (*Ge)₂(*GeH)Ge(SH); bond to *Ge (a back bond)"}], "method": {"slab": "The slab was cut from the bulk crystal, with 7 atomic layers and an H-capped back. The lowest 2 layers and their H are held. The best arrangements from annealing with the learned potential PET-MAD-S were at most 0.01 eV lower in DFT. For this record DFT relaxed all but the 32 held atoms of the slab's 84 (Ge₅₆H₂₄S₄), in a periodic cell of 11.31 by 11.31 Å at 90° (1.28 nm²) that is 27.5 Å high.", "dft": "Plane-wave PAW DFT, with a cutoff of 540 eV (around which the plane waves fade out), a 2×2 mesh of k-points shifted from Γ by 0.5 and 0.5 of a step, Gaussian smearing of 0.01 eV and a dipole correction. Each gas is one molecule in a box, at the same cutoff. Structures were converged on r²SCAN+rVV10's own forces, to 0.03 eV/Å unless a doubt says otherwise, by our optimiser, in which a learned potential only chooses the next point. Each energy is then a single point with a search for lower electronic states, magnetic ones included. The values in HSE06-D3(BJ), rev-vdW-DF2, RPBE and ωB97M-V are such single points on r²SCAN+rVV10's structures, and not those methods' own minima or saddles. RPBE has no dispersion term, so can put a state that dispersion binds, as it does a large adsorbed molecule, far too high.", "search": "Paths were searched with the potential PET-MAD (PET-MAD-S 1.6, learned from r²SCAN without spin), with D3(BJ) added. From 2 choices of reacting atoms it relaxed 142 poses with the bonds half made, tried to climb from 17 of them to saddles, and drove the bonds from 10 other starts, and found 25 paths, repeats included. 4 of the lowest paths were then tried in DFT. The record gives one that runs downhill from the gas if there is one, and otherwise the lowest, preferring those without side reactions. Each saddle has a negative curvature in DFT, and was followed down on both sides. A lower path, or another reaction altogether, may exist. Any barrier between the gas and the path's start wasn't searched for in DFT. Beside those counts, a second search from 40 new starts, with another learned potential, offered DFT one further path.", "zero_point_terms": "They are harmonic, from the vibrations of 13 atoms at and around the reacting bonds, with all the others held.", "warnings": "The optimiser's points go through the program's interface for dynamics, which can warn of a trajectory's energy whenever the search jumps to an unrelated structure. A real change of electronic state at a given structure shows against its single point, and is then listed as a doubt."}, "known_errors": ["Where 17 saddles from the same search were set against experiments, mostly for small molecules on silicon and metals, r²SCAN+rVV10's energy from the gas was off by 0.38 eV on average (70% of their mean size), and too low in 16. Against seven measured activation energies of eliminations from silanes, halodisilanes and germanes in the gas, r²SCAN+rVV10 with zero-point terms was off by 0.18 eV on average (8%), and missed our mark on the changes between like reactions (0.28 eV off, or about 100% of their mean size). On those molecules ωB97M-V (7%) and CCSD(T) (5%) met our marks. The highest step of one atom's removal didn't predict the measured activation energies of eight whole etches of Si and SiO₂, and missed our mark. Three of those, all by halogens or their atoms, had a stage for which no path to a stable product was found, and the other five were off by 0.8 eV on average (about 80%).", "In a random 44 steps with a whole barrier, a harder search from another seed moved that by a mean 0.04 eV (3%), and lowered no highest saddle by over 0.05 eV, but in two it found only a barrier 0.3 or 0.5 eV (5 or 48%) higher. Of eight with a partial or stray path, it lowered one by 1.05 eV (75% of those barriers' mean). Of 11 with no barrier, it gave a saddle in one. ", "Energies are electronic ones, extrapolated to no smearing, with no zero-point, thermal or entropy terms and no spin–orbit coupling. They hold for this slab and coverage, and the slab's size wasn't varied for this case."], "reacting_bonds": {"mechanism_searched": "The reacting Ge atom gains OH, and the Ge atom from which it parts gains H.", "site_and_mechanism": "directly", "bonds_to_form": ["Ge49–O85", "Ge42–H86"], "bonds_to_break": ["O85–H86", "Ge49–Ge42"]}, "outcome": "One saddle was found on the path.", "values": [{"quantity": "barrier", "definition": "The energy of the saddle less that of the adsorbed complex. The path itself starts 0.08 eV above the latter, and no barrier between those two was calculated.", "eV": {"r²SCAN+rVV10": 1.76, "HSE06-D3(BJ)": 1.91, "rev-vdW-DF2": 1.66, "RPBE": 1.77, "ωB97M-V": 1.94}, "agreement": "The slab's 4 methods with dispersion span 0.28 eV, or 16% of r²SCAN+rVV10's value.", "zero_point_term_to_add_eV": {"r²SCAN+rVV10": -0.15}}, {"quantity": "saddle's energy from the gas", "definition": "The energy of the saddle less that of the reactants apart. It's negative where the saddle lies below the gas's level.", "eV": {"r²SCAN+rVV10": 1.29, "HSE06-D3(BJ)": 1.49, "rev-vdW-DF2": 1.26, "RPBE": 1.79, "ωB97M-V": 1.5}, "agreement": "The slab's 4 methods with dispersion agree on the sign, and span 0.24 eV, or 19% of r²SCAN+rVV10's value. RPBE, without dispersion, has the same sign as r²SCAN+rVV10.", "zero_point_term_to_add_eV": {"r²SCAN+rVV10": -0.06}}, {"quantity": "reverse barrier", "definition": "The energy of the saddle less that of the path's end.", "eV": {"r²SCAN+rVV10": 0.52, "HSE06-D3(BJ)": 0.55, "rev-vdW-DF2": 0.45, "RPBE": 0.5, "ωB97M-V": 0.67}, "agreement": "The slab's 4 methods with dispersion span 0.22 eV, or 42% of r²SCAN+rVV10's value.", "zero_point_term_to_add_eV": {"r²SCAN+rVV10": -0.05}}, {"quantity": "adsorption energy", "definition": "The energy of the adsorbed complex less that of the reactants apart. It's negative where the gas binds, before it reacts. Only places near the reacting sites were searched.", "eV": {"r²SCAN+rVV10": -0.47, "HSE06-D3(BJ)": -0.42, "rev-vdW-DF2": -0.4, "RPBE": 0.02, "ωB97M-V": -0.43}, "agreement": "The slab's 4 methods with dispersion agree on the sign, and span 0.07 eV, or 15% of r²SCAN+rVV10's value.", "zero_point_term_to_add_eV": {"r²SCAN+rVV10": 0.08}}, {"quantity": "reaction energy", "definition": "The energy of the path's end less that of the reactants apart. It's negative where the step releases energy. The product is the minimum in which this path ends, and may not be the lowest.", "eV": {"r²SCAN+rVV10": 0.77, "HSE06-D3(BJ)": 0.94, "rev-vdW-DF2": 0.81, "RPBE": 1.29, "ωB97M-V": 0.83}, "agreement": "The slab's 4 methods with dispersion agree on the sign, and span 0.17 eV, or 22% of r²SCAN+rVV10's value. RPBE, without dispersion, has the same sign as r²SCAN+rVV10.", "zero_point_term_to_add_eV": {"r²SCAN+rVV10": -0.01}}, {"quantity": "reaction energy to the lowest product found", "definition": "The same equation's energy, to the lowest product found, which another step's search on this surface had reached, and DFT relaxed again here. No path to that product was calculated. This case's series take this value. Its route or site: directly. In it Ge41 is bonded to H86, Ge36, Ge33 and Ge56; Ge49 is bonded to O85, S73, Ge52 and Ge42; O85 is bonded to H87 and Ge49; H86 is bonded to Ge41.", "eV": {"r²SCAN+rVV10": 0.49, "HSE06-D3(BJ)": 0.67, "rev-vdW-DF2": 0.56, "RPBE": 1.09, "ωB97M-V": 0.52}, "agreement": "The slab's 4 methods with dispersion agree on the sign, and span 0.18 eV, or 37% of r²SCAN+rVV10's value. RPBE, without dispersion, has the same sign as r²SCAN+rVV10."}], "rate_constants": {"about": "log₁₀ of rates in s⁻¹ over one saddle at one site, by harmonic transition-state theory. Each takes its method's energies, and r²SCAN+rVV10's quantum vibrations of the atoms that the zero-point terms cover, with those under 50 cm⁻¹ raised to that. The spread is that of the methods with dispersion. It isn't the whole error, since tunnelling, other paths, anharmonic motion and the other atoms' entropy are left out. None is given where a barrier is too low for the theory, or from a molecule that the method binds by under 3kT. They haven't been checked against measurements, and aren't rates of growth or etching.", "tables": [{"of": "From the gas over the saddle. It's for a free site and an ideal gas at 1 Torr, and holds while adsorbed molecules mostly desorb again. None is given where they would mostly fill the site.", "rates": [{"celsius": 25, "log10_per_second": {"r²SCAN+rVV10": -18.5, "HSE06-D3(BJ)": -21.9, "rev-vdW-DF2": -18.0, "RPBE": -26.9, "ωB97M-V": -22.1}, "spread_in_decades": 4.1}, {"celsius": 250, "log10_per_second": {"r²SCAN+rVV10": -9.8, "HSE06-D3(BJ)": -11.7, "rev-vdW-DF2": -9.5, "RPBE": -14.6, "ωB97M-V": -11.8}, "spread_in_decades": 2.3}, {"celsius": 600, "log10_per_second": {"r²SCAN+rVV10": -5.0, "HSE06-D3(BJ)": -6.2, "rev-vdW-DF2": -4.9, "RPBE": -7.9, "ωB97M-V": -6.3}, "spread_in_decades": 1.4}]}, {"of": "From the adsorbed complex over the saddle. The molecule can desorb instead, so this doesn't rank gases by how readily they react.", "rates": [{"celsius": 25, "log10_per_second": {"r²SCAN+rVV10": -15.2, "HSE06-D3(BJ)": -17.8, "rev-vdW-DF2": -13.5, "RPBE": null, "ωB97M-V": -18.2}, "spread_in_decades": 4.7}, {"celsius": 250, "log10_per_second": {"r²SCAN+rVV10": -3.6, "HSE06-D3(BJ)": -5.0, "rev-vdW-DF2": -2.6, "RPBE": null, "ωB97M-V": -5.3}, "spread_in_decades": 2.7}, {"celsius": 600, "log10_per_second": {"r²SCAN+rVV10": 2.6, "HSE06-D3(BJ)": 1.7, "rev-vdW-DF2": 3.2, "RPBE": null, "ωB97M-V": 1.6}, "spread_in_decades": 1.6}]}, {"of": "Backwards from the path's end over the saddle.", "rates": [{"celsius": 25, "log10_per_second": {"r²SCAN+rVV10": 4.4, "HSE06-D3(BJ)": 3.9, "rev-vdW-DF2": 5.6, "RPBE": 4.7, "ωB97M-V": 1.8}, "spread_in_decades": 3.8}, {"celsius": 250, "log10_per_second": {"r²SCAN+rVV10": 7.8, "HSE06-D3(BJ)": 7.5, "rev-vdW-DF2": 8.5, "RPBE": 8.0, "ωB97M-V": 6.3}, "spread_in_decades": 2.2}, {"celsius": 600, "log10_per_second": {"r²SCAN+rVV10": 9.6, "HSE06-D3(BJ)": 9.5, "rev-vdW-DF2": 10.0, "RPBE": 9.7, "ωB97M-V": 8.7}, "spread_in_decades": 1.3}]}]}, "states": {"about": "All of these are r²SCAN+rVV10's, unless a key names another method. An atom's number is its place in the cell, and a bonded neighbour is any atom within about 1.3 times the sum of the covalent radii, which at a saddle can be a mere contact. Energies count from the surface before the step, with any arriving gas far away. An imaginary wavenumber is from DFT's curvature along a direction that the optimiser's model gave, so its size is a lower limit. Stiff vibrations are the harmonic ones above 1300 cm⁻¹, of the atoms around the reacting bonds alone. Bader's charges are left out where their basins were doubtful, and on a slab with covalent bonds between like atoms, where their signs can mislead. Löwdin's are on another scale, and are too positive by the electrons that their orbitals miss, as their mean shows. A slab's gap and edges are those of the whole thin slab at its k-points, surface states and underside included, so they aren't the material's own. Those points omit Γ, so they can overstate even the slab's gap, and serve only to compare states. Where a molecule has no bound empty level, its LUMO is a state of its box. The dipole is the whole cell's, and is positive where its positive end is on top.", "in_order": [{"state": "the surface before the step", "is": "a minimum", "lengths_Å": {"Ge49–Ge42": 2.45}, "stiff_vibrations_per_cm": [2068, 2657], "bonded_neighbours_Å": {"Ge42": "Ge37 2.45, Ge50 2.45, Ge49 2.45, Ge34 2.47", "Ge49": "S73 2.26, Ge42 2.45, Ge41 2.46, Ge52 2.50"}, "loewdin_charges_e": {"Ge42": -0.01, "Ge49": 0.19, "mean of all atoms": 0.03}, "gap_eV": {"r²SCAN+rVV10": 1.38, "HSE06-D3(BJ)": 1.78}, "band_edges_from_the_vacuum_eV": {"r²SCAN+rVV10": {"highest_filled": -5.39, "lowest_empty": -4.02}, "HSE06-D3(BJ)": {"highest_filled": -5.61, "lowest_empty": -3.83}}, "dipole_e_Å": -0.36}, {"state": "the arriving gas", "is": "a molecule of H₂O", "lengths_Å": {"O85–H86": 0.96}, "stiff_vibrations_per_cm": [1642, 3811, 3913], "bonded_neighbours_Å": {"O85": "H86 0.96, H87 0.96", "H86": "O85 0.96"}, "loewdin_charges_e": {"O85": -0.73, "H86": 0.43, "mean of all atoms": 0.04}, "homo_lumo_gap_eV": {"r²SCAN+rVV10": 7.22, "HSE06-D3(BJ)": 7.97}}, {"state": "the adsorbed complex", "is": "a minimum off the path, the lowest that was found with the gas whole, which may lie at another site", "energy_eV": -0.47, "lengths_Å": {"O85–H86": 0.96, "H87–S75": 2.29, "O85–H74": 1.99}, "stiff_vibrations_per_cm": [1625, 2069, 2509, 3502, 3821], "bonded_neighbours_Å": {"H74": "S73 1.36", "S75": "H76 1.35, Ge50 2.27", "O85": "H86 0.96, H87 0.98", "H86": "O85 0.96", "H87": "O85 0.98"}, "loewdin_charges_e": {"H74": 0.17, "S75": -0.22, "O85": -0.7, "H86": 0.41, "H87": 0.38, "mean of all atoms": 0.03}, "gap_eV": {"r²SCAN+rVV10": 1.38, "HSE06-D3(BJ)": 1.78}, "dipole_e_Å": -0.25}, {"state": "the path's start", "is": "a minimum", "energy_eV": -0.38, "lengths_Å": {"Ge49–O85": 3.84, "Ge42–H86": 4.43, "O85–H86": 0.96, "Ge49–Ge42": 2.46}}, {"state": "the saddle", "is": "a saddle", "energy_eV": 1.29, "lengths_Å": {"Ge49–O85": 1.9, "Ge42–H86": 1.76, "O85–H86": 1.26, "Ge49–Ge42": 3.53}, "angles_deg": {"H86–O85–Ge49": 93, "Ge42–Ge49–O85": 58, "O85–H86–Ge42": 167, "Ge49–Ge42–H86": 35}, "imaginary_wavenumber_per_cm": 826, "stiff_vibrations_per_cm": [2068, 2462, 3578], "bonded_neighbours_Å": {"Ge42": "H86 1.76, Ge34 2.43, Ge37 2.44, Ge50 2.45", "Ge49": "O85 1.90, S73 2.22, Ge52 2.48, Ge41 2.52", "O85": "H87 0.98, H86 1.26, Ge49 1.90", "H86": "O85 1.26, Ge42 1.76"}, "loewdin_charges_e": {"Ge42": -0.17, "Ge49": 0.55, "O85": -0.62, "H86": 0.2, "mean of all atoms": 0.03}, "gap_eV": {"r²SCAN+rVV10": 1.2, "HSE06-D3(BJ)": 1.6}, "dipole_e_Å": -0.22}, {"state": "the path's end", "is": "a minimum", "energy_eV": 0.77, "lengths_Å": {"Ge49–O85": 1.8, "Ge42–H86": 1.53, "O85–H86": 2.29, "Ge49–Ge42": 3.63}, "stiff_vibrations_per_cm": [2067, 2082, 2487, 3778], "bonded_neighbours_Å": {"Ge42": "H86 1.53, Ge37 2.43, Ge34 2.43, Ge50 2.45", "Ge49": "O85 1.80, S73 2.26, Ge52 2.48, Ge41 2.55", "O85": "H87 0.97, Ge49 1.80", "H86": "Ge42 1.53"}, "loewdin_charges_e": {"Ge42": 0.1, "Ge49": 0.63, "O85": -0.72, "H86": -0.05, "mean of all atoms": 0.03}, "gap_eV": {"r²SCAN+rVV10": 1.38, "HSE06-D3(BJ)": 1.78}, "dipole_e_Å": -0.29}]}, "structures": {"about": "Positions in Å of the reacting groups and the atoms that hold them, with the vacuum along +z. The minima and saddles are r²SCAN+rVV10's. The slab is periodic in its plane, so two bonded atoms may be printed a cell apart.", "the path's start": "Ge34 5.65 8.48 12.74; Ge37 8.49 5.66 12.47; Ge41 4.33 4.18 14.01; Ge42 7.14 6.99 14.04; Ge49 6.23 5.09 15.29; Ge50 9.05 7.95 15.24; Ge52 7.98 3.32 15.26; S73 5.87 5.44 17.47; O85 5.44 8.60 16.62; H86 4.94 9.20 17.19; H87 6.37 8.71 16.90", "the saddle": "Ge34 5.70 8.54 12.65; Ge37 8.41 5.65 12.49; Ge41 4.34 4.09 14.14; Ge42 7.04 7.01 13.99; Ge49 6.06 4.26 15.98; Ge50 8.99 7.94 15.13; Ge52 8.18 3.14 15.34; S73 5.82 3.14 17.88; O85 5.95 6.05 16.61; H86 6.26 6.53 15.49; H87 6.68 6.33 17.20", "the path's end": "Ge34 5.65 8.58 12.63; Ge37 8.48 5.65 12.43; Ge41 4.34 4.10 14.19; Ge42 7.15 7.10 13.85; Ge49 6.08 4.39 16.03; Ge50 8.98 7.92 15.25; Ge52 8.14 3.18 15.33; S73 5.81 3.06 17.83; O85 6.17 6.03 16.76; H86 6.14 6.13 14.47; H87 6.26 5.92 17.71"}, "run_times": ["search for the step's paths with the learned potential PET-MAD and D3(BJ) (87 atoms): 3,210 s on 16 vCPUs (AMD EPYC).", "starts for a second search with the learned potential PET-MAD and D3(BJ) (87 atoms): 184 s on 8 vCPUs (Intel Xeon).", "searches for saddles and their ends with a learned potential, and not DFT (87 atoms): 58 s on one shared H100.", "single points on a second search's paths with the learned potential PET-MAD and D3(BJ) (87 atoms): 34 s on 4 vCPUs (AMD EPYC).", "r²SCAN+rVV10 relaxation, with the learned potential PET-MAD choosing the steps, 6 runs (84 to 87 atoms): 57 to 276 s each on 16 vCPUs (AMD EPYC, Intel Xeon).", "r²SCAN+rVV10 single point, with a search for lower electronic states, 9 runs (84 to 87 atoms): 122 to 440 s each on 16 vCPUs (AMD EPYC, Intel Xeon).", "r²SCAN+rVV10 relaxation of a molecule in the DFT code, with the learned potential PET-MAD choosing the steps (3 atoms): 9 s on 8 vCPUs (AMD EPYC).", "r²SCAN+rVV10 single point of a molecule in the DFT code, with a search for lower electronic states (3 atoms): 13 s on 8 vCPUs (AMD EPYC).", "r²SCAN+rVV10 search for saddles and their ends in the DFT code, with the learned potential PET-MAD choosing the steps (87 atoms): 1,330 s on 16 vCPUs (AMD EPYC).", "rev-vdW-DF2 single point, with a search for lower electronic states, 2 runs (84 to 87 atoms): 72 to 112 s each on 16 vCPUs (AMD EPYC, Intel Xeon).", "RPBE single point, with a search for lower electronic states, 2 runs (84 to 87 atoms): 70 to 169 s each on 16 vCPUs (AMD EPYC, Intel Xeon).", "HSE06-D3(BJ) single point, with a search for lower electronic states, 2 runs (84 to 87 atoms): 24 to 25 s each on one H100.", "ωB97M-V single point, with a search for lower electronic states, 2 runs (84 to 87 atoms): 60 s each on one H100.", "rev-vdW-DF2 single point of a molecule in the DFT code, with a search for lower electronic states (3 atoms): 9 s on 8 vCPUs (AMD EPYC).", "RPBE single point of a molecule in the DFT code, with a search for lower electronic states (3 atoms): 6 s on 8 vCPUs (AMD EPYC).", "HSE06-D3(BJ) single point of a molecule in the DFT code, with a search for lower electronic states (3 atoms): 11 s on 8 vCPUs (AMD EPYC).", "ωB97M-V single point of a molecule in the DFT code, with a search for lower electronic states (3 atoms): 30 s on 8 vCPUs (AMD EPYC).", "rev-vdW-DF2 single points on 3 structures in the DFT code, with a search for lower electronic states (87 atoms): 580 s on 16 vCPUs (Intel Xeon).", "RPBE single points on 3 structures in the DFT code, with a search for lower electronic states (87 atoms): 329 s on 16 vCPUs (Intel Xeon).", "HSE06-D3(BJ) single points on 3 structures in the DFT code, with a search for lower electronic states (87 atoms): 76 s on one H100.", "ωB97M-V single points on 3 structures in the DFT code, with a search for lower electronic states (87 atoms): 190 s on one H100.", "r²SCAN+rVV10 force constants by finite differences in the DFT code, 4 runs (84 to 87 atoms): 1,464 to 3,045 s each on 16 vCPUs (AMD EPYC 9755, Intel Xeon).", "r²SCAN+rVV10 force constants by finite differences in the DFT code (3 atoms): 32 s on 8 vCPUs (AMD EPYC)."]}